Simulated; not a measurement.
{"formula": "Ba3Zn2In3", "space_group": "Cmcm", "property": "optical response and colour of a metal", "method": {"name": "r²SCAN", "program": "dft", "known_error": "In our tests on 21 metals, its reflectance near 633 nm missed the measured one by 4 percentage points in the median, but by 19 to 28 in copper, TiN and AuAl₂, and in an earlier test by 38 in VN."}, "notes": ["The spectrum is that of independent particles, without local fields or spin–orbit coupling. The free electrons' damping isn't calculated, but taken as 0.1 eV. The transitions between bands are smeared by 0.1 eV, and their lifetimes, which would smooth peaks and dips, are left out.", "A reflectance is a flat surface's at normal incidence, and the colour is that of its mirror reflection in daylight. They and ε are means over polarisations. The film is free-standing and has that mean ε, and the sunlight is AM1.5G. The sphere is far smaller than the wavelength, and a value for a range is a mean over photon energy. The dip is the lowest clear local minimum from 390 to 750 nm, and its place is only rough.", "The lowest plasmon is taken as the first energy at which ε₁ rises through zero with an ε₂ under 2, or under 5 if that zero is sharp. The strongest peak of energy loss can lie far higher. Over 8 eV ε₁ often grazes zero, so the plasmon can be many eV wide, and another zero could have counted. Its energy hasn't been tested against measurement."], "caution": "The crystal's structure or ground state is in some doubt; see the notes after the results.", "values": {"unscreened_plasma_energy_of_free_electrons_eV": 2.32, "least_unscreened_plasma_energy_over_polarisations_eV": 1.95, "polarisation_of_plasmon_and_onset": "along a", "lowest_plasmon_eV": 10.0, "interband_onset_eV": null, "reflectance_percent": {"450 nm": 53, "550 nm": 52, "633 nm": 50, "650 nm": 49}, "permittivity_at_633_nm": {"ε1": 2.5, "ε2": 18}, "dip_in_reflectance": {"wavelength_nm": 660, "reflectance_percent": 49}, "interband_ε2": {"0.5 eV": 63, "0.75 eV": 26, "1 eV": 22, "1.25 eV": 22, "1.5 eV": 19, "2 eV": 19, "3 eV": 13, "5 eV": 3.9}, "colour_CIELAB": {"L*": 77, "a*": 1, "b*": -1, "C*": 2}, "sunlight_absorbed_by_an_opaque_piece_percent": 46, "daylight_through_a_10_nm_film_percent": 26, "width_of_hyperbolic_range_eV": 0.0, "absorption_of_a_small_sphere_in_water_um2_per_um3": {"400 to 700 nm": 17, "700 to 1350 nm": 6.7}, "mean_interband_ε2_from_800_to_2500_nm": 27}, "structure": {"cell": {"a": 5.128, "b": 11.85, "c": 16.9}, "sites": [["Ba", "4c", 0, 0.0943, 0.25], ["Ba", "8f", 0, 0.3974, 0.1058], ["Zn", "8f", 0, 0.3007, 0.5978], ["In", "4c", 0, 0.7929, 0.25], ["In", "8f", 0, 0.119, 0.0366]], "relaxed_in": "r²SCAN", "starting_structure": "a guess, made by putting other elements into a known structure and scaling its cell"}, "ground_state": {"method": "r²SCAN", "program": "dft", "energy_above_hull_meV_per_atom": 57, "magnetic_order": "none"}, "notes_on_the_results": {"notes": ["The free electrons' plasma energy is 2.32 eV (2.7 along a, 2.0 along b and 2.3 along c). The plasmon is given for light polarised along a, where the crystal conducts best. That polarisation's ε₁ first rises through zero at 0.79 eV, but with an ε₂ of 20 that is too damped to count as a plasmon. The lowest zero that is sharp, or has little loss, is the plasmon at 10.00 eV.", "For light polarised along a, the ε₂ of the transitions between bands is already over 1 at 0.3 eV, the lowest energy that is looked at, so no onset is given. A clear window, in which it stays under 1 just above the plasmon, is looked for only where the plasmon lies under 5 eV.", "At 633 nm, depending on the polarisation, it reflects 45% along a, 53% along b and 51% along c, a contrast of 8 points.", "The absorption of a small sphere of it in water has no strong, clear peak between 0.5 and 5 eV, but rises to 132 μm² per μm³ by 5 eV. The sphere's plasmon needs ε₁ near −3.5 and a small ε₂.", "From 1.23 eV to 1.86 eV, ε₁ is negative for one polarisation and positive for another, and that is the widest of several such stretches. But to count as hyperbolic it has to be larger in size than ε₂ in both, and no such range is 0.05 eV wide. Within that stretch it comes nearest at 1.52 eV, where ε is −6.8 + 17i along a, 8.1 + 20i along b and 1.5 + 19i along c.", "The remaining notes are on the crystal's structure and ground state.", "Another structure of this formula, one from Alexandria in space group Cmcm too but with its atoms arranged differently, lies 15 meV per atom below the crystal."]}, "run_times": {"this_property": ["r²SCAN single point with independent-particle optics (16 atoms, 120 k-points, 60-point k-mesh for the optics, 261 bands, k·p interpolation between the k-points): 2.6 min on 16 vCPUs (Intel Xeon)."]}}